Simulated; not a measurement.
{"formula": "CaPd7Sb2", "space_group": "I4/mmm", "property": "plasma frequency and Fermi velocity", "method": {"name": "r²SCAN", "program": "The DFT code and BoltzTraP2 26.3.1", "known_error": "In our tests on 28 metals, its plasma frequencies missed the measured ones by 13% in the median and were mostly too high, most of all in the magnets Fe and FeSn, at 1.7 and 2.6 times the measured."}, "notes": ["BoltzTraP2 interpolated the bands from 273 irreducible k-points. The sums over the Fermi surface are at 300 K, without spin–orbit coupling. The plasma frequency is Drude's, unscreened. All electrons are taken to have one mean free path λ, which isn't calculated. Correlations that make electrons heavier are left out."], "structure": {"cell": {"a": 4.088, "c": 22.022}, "sites": [["Ca", "2a", 0, 0, 0], ["Pd", "2b", 0, 0, 0.5], ["Pd", "4d", 0, 0.5, 0.25], ["Pd", "8g", 0, 0.5, 0.0952], ["Sb", "4e", 0, 0, 0.3301]], "relaxed_in": "r²SCAN", "starting_structure": "a calculated one from the Alexandria database"}, "values": {"plasma_frequency_eV": 4.34, "rms_fermi_velocity_1e5_m_per_s": 6.36, "resistivity_times_mean_free_path_1e-16_ohm_m2": 19.0, "lowest_plasma_frequency_eV": 4.23, "highest_plasma_frequency_eV": 4.56, "resistivity_times_mean_free_path_along_best_axis_1e-16_ohm_m2": 18.2, "resistivity_times_mean_free_path_along_worst_axis_1e-16_ohm_m2": 19.4}, "ground_state": {"method": "r²SCAN", "program": "dft", "energy_above_hull_meV_per_atom": 79, "magnetic_order": "none"}, "notes_on_the_results": {"notes": ["The plasma frequency is 4.23 eV in the ab plane and 4.56 along c, with a root mean square of 4.34. On their own k-mesh, these sums have 0.33 states per eV and atom at the Fermi level.", "The resistivity times λ is 19.4 × 10⁻¹⁶ Ω m² in the ab plane and 18.2 along c, with a harmonic mean of 19.0."]}, "run_times": {"this_property": ["r²SCAN single point with band energies (10 atoms, 256 k-points, bands at 60 k-points): 28 s on 4 vCPUs (Intel Xeon).", "r²SCAN single point with band energies, 4 runs (10 atoms, 256 k-points): from 14 s (bands at 320 k-points) to 28 s (bands at 119 k-points) on 16 vCPUs, summing to 73 s.", "BoltzTraP2, band interpolation and Boltzmann transport, 3 runs (10 atoms, 5 bands): from 8 s (119 irreducible k-points) to 10 s (273 irreducible k-points) on 4 vCPUs (AMD EPYC), summing to 27 s.", "Together these used 23 vCPU-minutes."]}}